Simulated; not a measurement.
{"formula": "CoTiO3", "space_group": "R-3", "property": "the optical frequencies, with the atoms that move in each", "method": {"name": "lattice dynamics at Γ, starting from the crystal as relaxed in BLYP", "program": "our DFT code", "run_in": "BLYP", "as_run": ["Our DFT code calculated the vibrations at Γ by perturbation theory in BLYP, for the relaxed crystal, in its magnetic order."], "in_general": "The harmonic frequencies at the zone centre of the primitive cell are calculated in the ground state's own method and magnetic order, for a metal or an insulator. They leave out the longitudinal shift, anharmonicity and the rest of the zone, so they can't show that a crystal is stable. Against 15 or more crystals' measurements, r²SCAN's and HSE06's highest frequency was typically 2 or 3% off, more if soft. Our DFT code gives the force constants, or VASP the forces on displaced atoms, from which our own scripts take them. The scripts impose the crystal's symmetry and the acoustic sum rule, and find the modes."}, "notes": ["Our DFT code calculated the vibrations at Γ by perturbation theory in BLYP, for the relaxed crystal, in its magnetic order."], "values": {"lowest_optical_vibration_at_Γ_in_cm⁻¹": 143, "highest_vibration_at_Γ_without_the_longitudinal_shift_in_cm⁻¹": 628}, "structure": {"cell": {"a": 5.119, "c": 14.18}, "sites": [["Co", "6c", 0, 0, 0.1462], ["Ti", "6c", 0, 0, 0.3558], ["O", "18f", 0.0163, 0.3667, 0.9206]], "relaxed_in": "BLYP", "starting_structure": "a measured one from the Crystallography Open Database"}, "notes_on_the_results": {"notes": ["Optical vibrations at Γ in cm⁻¹, each with the element that has the largest share of its kinetic energy: 143 (91% Co), 169 (×2, 91% Co), 204 (×2, 41% Ti), 215 (52% Co), 219 (90% Ti), 251 (×2, 95% O), 259 (×2, 70% O), 291 (×2, 50% O), 343 (64% O), 362 (100% O), 378 (×2, 92% O), 421 (×2, 65% O), 424 (65% O), 429 (100% O), 459 (×2, 87% O), 550 (×2, 87% O), 620 (94% O), 628 (98% O). In a polar crystal these are the transverse frequencies.", "Each element's frequency in cm⁻¹, if one of its atoms moved in every primitive cell, all in step, with the other atoms held, as a root mean square over sites and directions: Co 182, Ti 306 and O 407. The root mean square of all the frequencies at Γ, with the three acoustic ones as zero, is 353 cm⁻¹."]}, "run_times": {"this_calculation": ["Our DFT code, BLYP DFPT Γ-point phonons with their ground state (20 atoms, 242 k-points, spin-polarised): 3.8 h on 16 vCPUs (AMD EPYC)."]}}